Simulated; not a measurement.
{"formula": "CsV3O6(SeO3)2", "space_group": "P6_3", "property": "surface energy and band edges", "of": {"face": "(1 0 -1 2)", "terminations": ["half a plane of O, with O at 0.13 Å, half a plane of O at 0.35 Å, O2Se2 at 0.66 Å, V at 1.09 Å, Cs at 1.22 Å, O at 1.38 Å, VO3 (out of VO3Se) at 1.69 Å, VO at 1.96 Å and 3 O at 2.24 Å beneath it as cut", "O, with Se (out of VO3Se) at 0.54 Å, 2 O at 1.60 Å, half a plane of O at 1.77 Å, half a plane of O at 2.12 Å and V at 2.42 Å beneath it as cut"]}, "method": {"name": "r²SCAN on a slab", "program": "dft"}, "notes": ["The cut isn't flat, but goes round some atoms.", "The slab's two sides differ, so its energy and stress are their means, and any pair of numbers is in the order of the terminations.", "The slab is bare and stoichiometric. A learned potential (PET-OMat) chose its cut.", "The remaining notes are on the crystal's structure and ground state.", "In a chromate or an alkali metal's vanadate, the gap in r²SCAN can be too wide, as four were by 15 to 23% in our tests."], "caution": "Some of these results are doubtful; see the notes after them.", "values": {"mean_surface_energy_J_per_m2": null, "ionisation_energy_eV": null, "electron_affinity_eV": null}, "structure": {"cell": {"a": 7.124, "c": 11.732}, "sites": [["Cs", "2b", "1/3", "2/3", -0.0063], ["V", "6c", 0.1225, 0.3331, 0.3115], ["Se", "2a", 0, 0, 0.0942], ["Se", "2b", "1/3", "2/3", 0.5323], ["O", "6c", 0.0819, 0.5377, 0.2856], ["O", "6c", 0.1164, 0.8663, 0.1572], ["O", "6c", 0.121, 0.8704, 0.8426], ["O", "6c", 0.1995, 0.7834, 0.471]], "relaxed_in": "r²SCAN", "starting_structure": "a measured one from the Crystallography Open Database", "slab": {"atoms": 180, "thickness_A": 21.3, "surface_cell": {"a": 7.12, "b": 17.03, "gamma": 90.0}}}, "ground_state": {"method": "r²SCAN", "program": "dft", "energy_above_hull_meV_per_atom": 0, "magnetic_order": "none"}, "notes_on_the_results": {"notes": ["As cut, the slab has an electric field inside, from a polar cut or from charge that passes between its sides, and it wasn't relaxed. Another termination of this face needn't have one. Such a field tilts a slab's levels, and makes its energy depend on its thickness. So its figures are unreliable, and none is given as a value.", "The cut breaks 12.4 Cs–O (3.12 to 3.67 Å) and 4.9 V–O (1.98 to 2.14 Å) bonds per nm², besides 2.5 Cs–O (3.76 Å) contacts, for the two new faces together."], "on_the_method": {"known_error": "None applies, since it gives no value."}}, "run_times": {"this_property": ["The learned potential PET-OMat, first guess at the structure, which DFT may not use (36 atoms): 11 s on 4 vCPUs (Intel Xeon).", "The learned potential PET-OMat, screening and relaxations of candidate slabs, 8 runs: from 9 s (at most 128 atoms) to 14 min (at most 200 atoms, 8 faces) on 16 vCPUs, summing to 37 min.", "r²SCAN single point, 17 runs: from 14 s (72 atoms, 4 k-points, cell with vacuum) to 16 min (144 atoms, 24 k-points, cell with vacuum) on 16 vCPUs, summing to 41 min.", "r²SCAN single point, 5 runs (36 atoms): from 38 s (3×3×3 k-mesh) to 85 s (36 k-points) on 4 vCPUs (Intel Xeon), summing to 4.9 min.", "r²SCAN single point, 3 runs (cell with vacuum): from 7.2 min to 20 min (both of those: 216 atoms, 24 k-points) on 32 vCPUs, summing to 44 min.", "r²SCAN relaxation in a fixed cell, 8 runs (cell with vacuum): from 80 s (108 atoms, 6 k-points, 8 steps) to 6.4 min (144 atoms, 12 k-points, 5 steps) on 16 vCPUs, summing to 26 min.", "r²SCAN single point with band energies, 2 runs (108 atoms, 6 k-points, bands at 14 k-points, cell with vacuum): 84 s to 2.2 min each on 16 vCPUs.", "r²SCAN single point with band energies, 2 runs (36 atoms, bands at 1 k-point): 38 s (18 k-points) and 43 s (32 k-points) on 4 vCPUs (Intel Xeon).", "HSE06 single point with band energies (36 atoms, 32 k-points, bands at 1 k-point): 45 s on 16 vCPUs (AMD EPYC).", "HSE06 single point, 2 runs (72 atoms, 4 k-points, cell with vacuum): 80 s to 2.2 min each on 16 vCPUs (AMD EPYC).", "Together these used 54 vCPU-hours.", "These runs were for 8 cuts of its faces together."]}}